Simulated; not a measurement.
{"formula": "MgHfWO6", "space_group": "P4_2nm", "property": "band gap under pressure", "method": {"name": "r²SCAN, from cells of slightly less and more volume with the shape and atoms relaxed, at 0 K", "program": "dft", "known_error": "In our tests of r²SCAN on nine mostly stiff crystals without moments, the gap's dE/d ln V was on average 1.0 eV from the measured one and its dE/dP 7 meV per GPa, though a soft crystal's error per GPa can be many times that."}, "notes": ["The slopes leave out spin–orbit coupling, which can change them.", "The remaining notes are on the crystal's structure and ground state.", "The gap in r²SCAN is typically 20 to 30% too narrow, by our tests."], "structure": {"cell": {"a": 4.739, "c": 9.233}, "sites": [["Mg", "2a", 0, 0, 0], ["Hf", "2a", 0, 0, 0.3316], ["W", "2a", 0, 0, 0.6671], ["O", "4c", 0.1904, 0.1904, 0.5132], ["O", "4c", 0.1922, 0.1922, 0.8213], ["O", "4c", 0.2121, 0.2121, 0.17]], "relaxed_in": "r²SCAN", "starting_structure": "a calculated one from the Alexandria database"}, "values": {"gap_slope_with_pressure_meV_per_GPa": 14.2, "gap_slope_with_log_volume_eV": -2.62, "least_direct_gap_slope_with_log_volume_eV": -2.99, "hydrostatic_bulk_modulus_GPa": 184}, "ground_state": {"method": "r²SCAN", "program": "dft", "energy_above_hull_meV_per_atom": 66, "band_gap_eV": 2.95, "band_gap_with_spin_orbit_eV": 2.9, "magnetic_order": "none"}, "notes_on_the_results": {"notes": ["With 2% less and more volume (steps of 0.02 in ln V), and the shape and atoms relaxed, the pressure changes by +3.85 and −3.52 GPa, which is a bulk modulus of 184 GPa. Each 1% of volume changes a by 0.38% and c by 0.25%.", "The r²SCAN gap changes by +49 meV when squeezed and by −55 meV when stretched, so dE/d ln V is −2.62 eV and dE/dP is 14.2 meV per GPa.", "The least direct gap changes by +60 meV when squeezed and by −60 meV when stretched, so its dE/d ln V is −2.99 eV and its dE/dP is 16.2 meV per GPa."]}, "run_times": {"this_property": ["r²SCAN relaxation in a fixed cell, 5 runs (18 atoms, 192 k-points): from 13 s (1 step) to 26 s (6 steps) on 16 vCPUs (AMD EPYC), summing to 91 s.", "r²SCAN single point with band energies, 3 runs (18 atoms, 75 k-points): from 18 s (bands at 31 k-points) to 20 s (bands at 32 k-points) on 4 vCPUs (AMD EPYC), summing to 57 s.", "Together these used 28 vCPU-minutes."]}}